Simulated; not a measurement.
{"formula": "Ca2CeHfN4", "space_group": "P2/m", "property": "relaxed structure and formation energy", "method": {"name": "r²SCAN", "program": "dft", "known_error": "On compounds other than oxides and halides in our tests, it missed measured formation enthalpies by 0.06 eV per atom and volumes by 1.6% on average. Its competing phases and elements may have used any of our builds. Put on one zero, their energies agreed within 0.13 meV per atom in nine of ten, but about one magnetic run in fifty ended in another state."}, "notes": ["A learned potential took the relaxation's first steps, and DFT finished it. No distortion of lower symmetry was looked for, except any that an order of spins or orbitals brings, so the crystal may be unstable against one.", "The values with spin–orbit coupling rest on a further run, with no atom moved. All the others leave it out.", "The hull is built from a list of measured and predicted phases of these elements, in the same method. Most of those were relaxed by a learned potential and then loosely by DFT, which in a few left the potential's cell as it was.", "In our tests the cohesive energies of 22 transition metals missed by 0.4 eV per atom on average, and a compound carries its elements' errors in proportion.", "A label such as Ca1 counts that element's sites, in the structure's order.", "Through its 6 N, Ca1 shares edges with 6 Ca, 4 Ce and 2 Hf, and corners with 6 Hf. Through its 6 N, Ca2 shares edges with 6 Ca, 2 Ce and 4 Hf, and corners with 6 Ce. Through its 6 N, Ce shares edges with 6 Ca, 2 Ce and 4 Hf, and corners with 6 Ca. Through its 6 N, Hf shares edges with 6 Ca, 4 Ce and 2 Hf, and corners with 6 Ca.", "The formation energy is relative to fcc Ca, fcc Ce, hcp Hf and N₂ molecules.", "Our list of phases has no other structure of this formula, so none was compared.", "The gap in r²SCAN is typically 20 to 30% too narrow, by our tests."], "structure": {"cell": {"a": 5.942, "b": 3.415, "c": 5.965, "beta": 109.24}, "sites": [["Ca", "1a", 0, 0, 0], ["Ca", "1e", 0.5, 0.5, 0], ["Ce", "1f", 0, 0.5, 0.5], ["Hf", "1g", 0.5, 0, 0.5], ["N", "2m", 0.2568, 0, 0.7171], ["N", "2n", 0.2724, 0.5, 0.2834]], "relaxed_in": "r²SCAN", "before_relaxation": {"source": "a calculated one from the Alexandria database", "space_group": "P2/m", "cell": {"a": 5.965, "b": 3.429, "c": 5.992, "beta": 109.24}, "sites": [["Ca", "1a", 0, 0, 0], ["Ca", "1e", 0.5, 0.5, 0], ["Ce", "1f", 0, 0.5, 0.5], ["Hf", "1g", 0.5, 0, 0.5], ["N", "2m", 0.2565, 0, 0.7162], ["N", "2n", 0.2727, 0.5, 0.2842]]}}, "values": {"formation_energy_eV_per_atom": -1.637, "energy_above_hull_meV_per_atom": 33, "cohesive_energy_eV_per_atom": 5.84, "band_gap_eV": 1.12, "gap_is_direct": false, "least_direct_gap_eV": 1.19, "density_g_per_cm3": 6.61, "volume_Å3_per_atom": 14.29, "magnetic_order": "none", "formation_energy_with_spin_orbit_eV_per_atom": -1.638, "band_gap_with_spin_orbit_eV": 1.1, "least_direct_gap_with_spin_orbit_eV": 1.16, "dimensions_of_bonding": 3, "is_polar": false, "nearest_neighbours_Å": {"Hf–N": 2.24, "Ce–N": 2.37, "Ca–N": 2.49}, "neighbours": {"Ca1": "6 N (4 at 2.57 and 2 at 2.62 Å) [CaN₆ octahedron, angles 83 to 97°]", "Ca2": "6 N (2 at 2.49 and 4 at 2.50 Å) [CaN₆ octahedron, angles 82 to 98°]", "Ce": "6 N (4 at 2.37 and 2 at 2.38 Å), 2 Ce at 3.42 Å, 4 Hf at 3.43 Å and 6 Ca (4 at 3.44 and 2 at 3.45 Å) [CeN₆ octahedron, angles 82 to 98°]", "Hf": "6 N (2 at 2.24 and 4 at 2.29 Å), 2 Hf at 3.42 Å, 4 Ce at 3.43 Å and 6 Ca (4 at 3.44 and 2 at 3.45 Å) [HfN₆ octahedron, angles 84 to 96°]", "N1": "1 Hf at 2.24 Å, 2 Ce at 2.37 Å and 3 Ca (2 at 2.50 and 1 at 2.62 Å)", "N2": "2 Hf at 2.29 Å, 1 Ce at 2.38 Å and 3 Ca (1 at 2.49 and 2 at 2.57 Å)"}, "shortest_distances_of_other_pairs_Å": {"Ca–Ca": 3.42}, "lowest_mixture_of_other_formulas": [{"formula": "CaCeN2", "space_group": "R-3m", "share_of_atoms": 0.5, "formation_energy_eV_per_atom": -1.522, "structure_is_by_analogy": true}, {"formula": "CaHfN2", "space_group": "R-3m", "share_of_atoms": 0.5, "formation_energy_eV_per_atom": -1.818, "structure_is_from": "the Materials Project"}], "energy_above_that_mixture_meV_per_atom": 33}, "notes_on_the_results": {"notes": ["No moments survive from a start with parallel spins.", "The band gap is indirect, from the zone-boundary point k = (0.5, 0.5, −0.5) to Γ. The least direct gap lies at the zone-boundary point k = (0.5, 0.5, −0.5). Here k is in the reciprocal axes of the conventional cell."]}, "run_times": {"relaxation_and_ground_state": ["The learned potential PET-MAD, first guess at the structure, which DFT may not use (8 atoms): 9 s on 4 vCPUs (Intel Xeon).", "r²SCAN single point, 3 runs (8 atoms): from 9 s (54 k-points) to 26 s (336 k-points) on 4 vCPUs (Intel Xeon), summing to 48 s.", "r²SCAN relaxation (8 atoms, 80 k-points, 6 steps): 18 s on 4 vCPUs (Intel Xeon).", "r²SCAN single point with band energies, 2 runs (8 atoms, 80 k-points): 12 s (bands at 22 k-points) and 19 s (bands at 163 k-points) on 4 vCPUs (Intel Xeon).", "r²SCAN+SOC single point with band energies (8 atoms, 54 k-points, bands at 11 k-points): 20 s on 4 vCPUs (Intel Xeon).", "Together these used 8.4 vCPU-minutes."]}}